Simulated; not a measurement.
{"formula": "LaP3O9", "space_group": "C222_1", "property": "phonon spectrum", "method": {"name": "harmonic phonons by finite displacements in r²SCAN", "program": "Our DFT code for the forces and phonopy 4.13 for the interpolation, with our own scripts for the force constants and sums", "known_error": "In our tests of r²SCAN, 11 of 136 crystals with a measured structure had an imaginary mode, and in 7 crystals whose lowest mode was at 20i to 73i cm⁻¹, VASP's lay within 9 cm⁻¹ of it."}, "notes": ["The LO–TO splitting is from Born charges and ε∞ found by perturbation theory in our DFT code with r²SCAN.", "The optical frequencies at Γ are without the shift of the longitudinal modes.", "The zone's boundary is listed only where a wave doubles the cell.", "A negative frequency is an imaginary one.", "Wavevectors q are in the reciprocal axes of the conventional cell. After ≡ comes the shortest equivalent one.", "The remaining notes are on the crystal's structure and ground state.", "The gap in r²SCAN is typically 20 to 30% too narrow, by our tests."], "caution": "Some of these results are doubtful; see the notes after them.", "structure": {"cell": {"a": 8.678, "b": 11.314, "c": 7.424}, "sites": [["La", "4a", 0.1267, 0, 0], ["P", "4a", 0.7475, 0, 0], ["P", "8c", 0.0075, 0.3262, 0.451], ["O", "4b", 0, 0.3768, 0.25], ["O", "8c", 0.0231, 0.1976, 0.0438], ["O", "8c", 0.1384, 0.3916, 0.96], ["O", "8c", 0.15, 0.3725, 0.5356], ["O", "8c", 0.1563, 0.0194, 0.6658]], "relaxed_in": "r²SCAN", "starting_structure": "a measured one from the Crystallography Open Database"}, "values": {"has_imaginary_modes": true, "most_imaginary_frequency_cm-1": -17, "most_imaginary_at": "q = (1/3, 0, 0)", "highest_frequency_cm-1": 1358, "optical_frequencies_at_gamma_cm-1": [36, 39, 47, 54, 79, 82, 99, 103, 119, 121, 133, 141, 154, 159, 160, 186, 194, 205, 210, 210, 216, 234, 263, 269, 271, 283, 288, 316, 332, 335, 338, 349, 349, 355, 373, 402, 432, 448, 460, 460, 462, 464, 489, 494, 515, 524, 527, 552, 553, 554, 563, 673, 678, 703, 738, 761, 802, 934, 985, 993, 1041, 1046, 1073, 1084, 1102, 1122, 1148, 1149, 1160, 1171, 1194, 1253, 1260, 1262, 1267], "highest_longitudinal_frequency_at_gamma_cm-1": 1353, "frequencies_at_zone_boundary_cm-1": {"q = (1, 0, 0) ≡ (0, 1, 0)": [29, 61, 72, 79, 79, 85, 92, 95, 101, 105, 112, 121, 133, 144, 150, 166, 168, 170, 172, 177, 203, 205, 212, 214, 225, 254, 262, 271, 296, 301, 305, 316, 334, 335, 337, 352, 356, 377, 406, 424, 446, 461, 467, 470, 489, 493, 504, 524, 536, 549, 550, 556, 558, 568, 681, 684, 691, 740, 747, 796, 934, 979, 1021, 1055, 1069, 1074, 1083, 1095, 1121, 1143, 1149, 1161, 1171, 1186, 1242, 1249, 1307, 1358], "q = (0, 0, 1/2)": [34, 34, 38, 38, 58, 58, 61, 61, 104, 104, 119, 119, 124, 124, 157, 157, 166, 166, 190, 190, 214, 214, 217, 217, 243, 243, 266, 266, 293, 293, 325, 325, 341, 341, 344, 344, 366, 366, 413, 413, 457, 457, 473, 473, 482, 482, 499, 499, 534, 534, 552, 552, 572, 572, 676, 676, 712, 712, 790, 790, 963, 963, 1023, 1023, 1072, 1072, 1085, 1085, 1131, 1131, 1180, 1180, 1208, 1208, 1255, 1255, 1265, 1265], "q = (1/2, 1/2, 0)": [40, 52, 62, 71, 75, 76, 80, 84, 99, 100, 110, 123, 126, 128, 145, 147, 170, 175, 187, 192, 203, 212, 215, 215, 226, 257, 266, 275, 291, 293, 316, 327, 332, 333, 346, 348, 358, 377, 403, 428, 448, 462, 465, 466, 474, 492, 495, 520, 528, 540, 551, 560, 564, 565, 678, 682, 697, 739, 759, 798, 935, 985, 1010, 1045, 1055, 1075, 1081, 1120, 1124, 1143, 1148, 1166, 1167, 1191, 1258, 1258, 1290, 1333], "q = (1, 0, 1/2) ≡ (0, 1, 1/2)": [52, 52, 70, 70, 88, 88, 98, 98, 115, 115, 121, 121, 138, 138, 163, 163, 172, 172, 176, 176, 196, 196, 223, 223, 234, 234, 273, 273, 298, 298, 315, 315, 328, 328, 350, 350, 361, 361, 415, 415, 465, 465, 474, 474, 478, 478, 515, 515, 548, 548, 553, 553, 567, 567, 681, 681, 708, 708, 776, 776, 952, 952, 1040, 1040, 1074, 1074, 1082, 1082, 1132, 1132, 1169, 1169, 1177, 1177, 1245, 1245, 1329, 1329], "q = (1/2, 1/2, 1/2)": [54, 54, 68, 68, 75, 75, 91, 91, 106, 106, 117, 117, 139, 139, 144, 144, 173, 173, 184, 184, 208, 208, 224, 224, 240, 240, 270, 270, 292, 292, 320, 320, 334, 334, 350, 350, 363, 363, 413, 413, 462, 462, 473, 473, 479, 479, 505, 505, 540, 540, 556, 556, 568, 568, 680, 680, 710, 710, 782, 782, 955, 955, 1032, 1032, 1076, 1076, 1080, 1080, 1132, 1132, 1175, 1175, 1181, 1181, 1259, 1259, 1304, 1304]}, "dispersion_cm-1": {"(ζ, 0, 0)": {"ζ = 0": [0, 0, 0, 36, 39, 47, 55, 79, 82, 99, 103, 121, 121, 133, 141, 154, 160, 174, 186, 194, 205, 210, 216, 234, 248, 269, 271, 273, 283, 289, 316, 332, 335, 338, 349, 349, 355, 373, 401, 432, 448, 460, 460, 462, 468, 489, 499, 524, 527, 534, 553, 554, 563, 575, 674, 678, 703, 738, 761, 802, 934, 993, 1001, 1041, 1046, 1074, 1084, 1122, 1136, 1148, 1160, 1161, 1171, 1194, 1260, 1262, 1267, 1318], "ζ = 1/3": [-17, 27, 42, 55, 64, 68, 77, 80, 95, 102, 111, 123, 128, 130, 137, 152, 158, 168, 185, 198, 206, 211, 214, 225, 236, 263, 271, 274, 285, 292, 316, 328, 330, 341, 347, 347, 357, 376, 402, 430, 447, 461, 462, 469, 470, 492, 496, 523, 528, 534, 554, 556, 565, 570, 677, 681, 700, 739, 759, 800, 934, 995, 998, 1044, 1049, 1075, 1081, 1122, 1134, 1148, 1149, 1162, 1169, 1194, 1256, 1263, 1278, 1325], "ζ = 1/2*": [14, 40, 56, 57, 68, 79, 88, 95, 99, 108, 117, 122, 123, 137, 138, 152, 159, 167, 183, 199, 206, 212, 212, 221, 223, 258, 269, 276, 285, 296, 316, 321, 330, 340, 342, 347, 361, 376, 403, 428, 448, 462, 465, 469, 477, 493, 496, 522, 531, 535, 552, 558, 564, 569, 678, 683, 696, 739, 753, 798, 934, 990, 1006, 1049, 1052, 1075, 1080, 1123, 1128, 1145, 1148, 1164, 1167, 1192, 1252, 1258, 1291, 1331], "ζ = 1": [29, 61, 72, 79, 79, 85, 92, 95, 101, 105, 112, 121, 133, 144, 150, 166, 168, 170, 172, 177, 203, 205, 212, 214, 225, 254, 262, 271, 296, 301, 305, 316, 334, 335, 337, 352, 356, 377, 406, 424, 446, 461, 467, 470, 489, 493, 504, 524, 536, 549, 550, 556, 558, 568, 681, 684, 691, 740, 747, 796, 934, 979, 1021, 1055, 1069, 1074, 1083, 1095, 1121, 1143, 1149, 1161, 1171, 1186, 1242, 1249, 1307, 1358]}, "(0, ζ, 0)": {"ζ = 0": [0, 0, 0, 36, 39, 47, 55, 79, 82, 99, 103, 119, 121, 138, 141, 154, 159, 160, 186, 205, 206, 210, 216, 234, 240, 263, 271, 272, 283, 288, 316, 332, 335, 338, 349, 349, 356, 373, 402, 432, 448, 460, 460, 464, 489, 494, 494, 515, 524, 527, 552, 554, 563, 564, 673, 678, 703, 738, 761, 803, 934, 985, 1041, 1043, 1046, 1073, 1084, 1102, 1122, 1148, 1149, 1161, 1172, 1194, 1253, 1260, 1262, 1353], "ζ = 1/12*": [-7, 11, 17, 37, 41, 48, 55, 80, 82, 99, 103, 119, 121, 136, 143, 154, 159, 160, 186, 204, 206, 210, 215, 232, 241, 263, 271, 271, 283, 289, 316, 332, 334, 339, 349, 349, 356, 373, 402, 432, 447, 460, 460, 464, 489, 494, 494, 516, 524, 527, 552, 554, 563, 564, 673, 678, 703, 738, 760, 803, 934, 985, 1041, 1041, 1048, 1073, 1084, 1101, 1122, 1148, 1149, 1161, 1172, 1194, 1252, 1261, 1262, 1353], "ζ = 1/2*": [19, 47, 56, 58, 77, 80, 85, 90, 93, 104, 105, 113, 120, 127, 153, 157, 164, 164, 181, 192, 200, 205, 208, 220, 239, 262, 266, 270, 294, 296, 316, 316, 333, 342, 345, 347, 353, 376, 403, 429, 446, 459, 465, 465, 492, 493, 494, 524, 528, 538, 548, 555, 563, 566, 678, 679, 698, 739, 753, 800, 935, 981, 1028, 1049, 1066, 1075, 1087, 1088, 1123, 1143, 1148, 1161, 1171, 1191, 1247, 1256, 1286, 1356], "ζ = 1": [29, 61, 72, 79, 79, 85, 92, 95, 101, 105, 112, 121, 133, 144, 150, 166, 168, 170, 172, 177, 203, 205, 212, 214, 225, 254, 262, 271, 296, 301, 305, 316, 334, 335, 337, 352, 356, 377, 406, 424, 446, 461, 467, 470, 489, 493, 504, 524, 536, 549, 550, 556, 558, 568, 681, 684, 691, 740, 747, 796, 934, 979, 1021, 1055, 1069, 1074, 1083, 1095, 1121, 1143, 1149, 1161, 1171, 1186, 1242, 1249, 1307, 1358]}, "(0, 0, ζ)": {"ζ = 0": [0, 0, 0, 36, 40, 47, 55, 79, 86, 103, 103, 119, 127, 133, 141, 154, 159, 160, 186, 194, 210, 210, 216, 234, 237, 263, 269, 271, 283, 288, 316, 332, 338, 340, 349, 349, 355, 374, 401, 432, 460, 460, 462, 464, 468, 494, 497, 515, 524, 527, 552, 553, 554, 577, 673, 678, 703, 738, 775, 802, 957, 985, 993, 1046, 1060, 1073, 1084, 1102, 1123, 1149, 1160, 1171, 1194, 1219, 1253, 1262, 1263, 1267], "ζ = 1/4*": [19, 21, 40, 45, 45, 56, 59, 72, 85, 108, 113, 118, 125, 130, 149, 157, 160, 162, 187, 193, 208, 213, 215, 231, 236, 257, 264, 269, 287, 294, 318, 330, 339, 340, 345, 348, 360, 372, 404, 425, 457, 460, 467, 468, 473, 491, 496, 507, 530, 531, 552, 553, 561, 576, 674, 677, 704, 728, 781, 798, 958, 972, 1008, 1037, 1065, 1073, 1084, 1094, 1126, 1139, 1170, 1185, 1190, 1218, 1253, 1259, 1264, 1266], "ζ = 1/2": [34, 34, 38, 38, 58, 58, 61, 61, 104, 104, 119, 119, 124, 124, 157, 157, 166, 166, 190, 190, 214, 214, 217, 217, 243, 243, 266, 266, 293, 293, 325, 325, 341, 341, 344, 344, 366, 366, 413, 413, 457, 457, 473, 473, 482, 482, 499, 499, 534, 534, 552, 552, 572, 572, 676, 676, 712, 712, 790, 790, 963, 963, 1023, 1023, 1072, 1072, 1085, 1085, 1131, 1131, 1180, 1180, 1208, 1208, 1255, 1255, 1265, 1265]}}, "density_of_states": {"bin_width_cm-1": 100, "percent_of_modes": [11, 15, 12, 10, 11, 10, 3, 4, 0, 3, 7, 8, 4, 2], "percent_imaginary": "<0.1"}, "mean_frequency_cm-1": null, "zero_point_energy_meV_per_atom": null, "vibrational_entropy_J_per_K_mol_atoms": null, "isochoric_heat_capacity_J_per_K_mol_atoms": null}, "ground_state": {"method": "r²SCAN", "program": "our DFT code", "energy_above_hull_meV_per_atom": 0, "magnetic_order": "none"}, "notes_on_the_results": {"notes": ["The force constants are from frozen waves at 6 distinct wavevectors, on a superlattice that is at least 14 Å across. One more wave was calculated, where the interpolation was imaginary.", "There are imaginary modes at 1 of the 7 wavevectors that were calculated. The lowest calculated mode is 17i cm⁻¹ at q = (1/3, 0, 0). It has 73% of its kinetic energy on O, 17% on P and 10% on La. O moves furthest. So the crystal would probably distort at 0 K, unless zero-point motion prevents it. Heat can make such a structure stable, which harmonic phonons can't show.", "The sums over the modes don't count as values, since they need every mode to be real. With every imaginary mode taken as a real one of the same size, the sums over the zone give a mean frequency of 515 cm⁻¹, a zero-point energy of 95.7 meV per atom, and at 298 K an entropy of 17.7 and a heat capacity of 15.9 J/(K·mol of atoms). The lowest gap in the spectrum runs from 276 to 283 cm⁻¹.", "The dispersion's lines are in the reciprocal axes of the conventional cell, and run from Γ up to the wave that doubles the primitive cell. A point with * is interpolated, which is least sure for the lowest branches, and can make a real mode imaginary. At ζ = 0 the longitudinal modes have their shift for that direction. A mode with * that lies below the lowest calculated one may be the interpolation's own error. Here the interpolation may well make the lowest modes too soft.", "The remaining notes are on the crystal's structure and ground state.", "Learned potentials relaxed some other structures of this formula and put them higher, and DFT didn't calculate them, so one may still be lower."]}, "run_times": {"this_property": ["Our DFT code, r²SCAN single point, 2 runs (26 atoms): 24 s (32 k-points) and 31 s (36 k-points) on 4 vCPUs (AMD EPYC).", "Our DFT code, r²SCAN single point, 202 runs: from 8 s (26 atoms, 32 k-points) to 75 s (156 atoms, 6 k-points) on 16 vCPUs, summing to 76 min.", "Our DFT code, r²SCAN DFPT permittivity and Born charges with their ground state (26 atoms, 36 k-points, further k-points of its own for the field's response): 26 s on 4 vCPUs (AMD EPYC).", "phonopy, phonon spectrum and thermal properties from given force constants (26 atoms): 5 s on 4 vCPUs (AMD EPYC).", "phonopy, phonon density of states from given force constants (26 atoms): 3 s on 4 vCPUs (AMD EPYC).", "phonopy, phonon dispersion from given force constants (26 atoms): 2 s on 4 vCPUs (AMD EPYC).", "Together these used 20 vCPU-hours."]}}